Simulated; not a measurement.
{"formula": "Sc3In3ZrSe8", "space_group": "R-3m", "property": "point defect", "of": {"defect": "Sn on In's site"}, "method": {"name": "HSE06 supercell at one k-point, with the atoms held where r²SCAN+rVV10 left them after a search in PBEsol, and corrected for its size", "program": "VASP 6.6.1, with our DFT code for the band gap and the permittivities, and pydefect 0.10.1 for the correction", "known_error": "Twenty donors' levels were 0.13 eV from measured ones on average, but the eight deeper than 0.1 eV were 0.3 off and the worst 1.2; those tests had no host whose gap r²SCAN closes."}, "notes": ["Charges from +1 to −1 were calculated, in a supercell of 60 atoms whose images lie 11.7 Å apart. There, at one mean-value k-point, away from Γ, VASP relaxed eleven defect structures with PBEsol, and then, with r²SCAN+rVV10, the best at each charge that the defect held. A relaxation stops, often at its first step in the second functional, once it is predicted to gain under 4 meV more in the first or 8 meV in the second, and that gain is counted. One that runs out of steps may have up to 50 meV left. The size correction (after Kumagai and Oba) uses a static permittivity of 26 to 39 by axis, from our DFT code's perturbation theory with r²SCAN. That functional gives this crystal next to no gap, so the permittivity is a rough one, from a coarse k-mesh that avoids the points of high symmetry, and with the response to a field in HSE06.", "A shallow level's depth isn't the hybrid's own, since the model takes its mass and permittivity from the study in r²SCAN."], "caution": "Some of these results are doubtful; see the notes after them.", "structure": {"cell": {"a": 7.719, "c": 22.773}, "sites": [["Sc", "9d", 0.5, 0, 0.5], ["In", "9e", 0.5, 0, 0], ["Zr", "3b", 0, 0, 0.5], ["Se", "6c", 0, 0, 0.2335], ["Se", "18h", 0.1662, 0.8338, 0.568]], "relaxed_in": "r²SCAN+rVV10", "starting_structure": "a calculated one from the Alexandria database"}, "values": {"host_band_gap_eV": 0.29, "stable_charges": [1, 0], "transition_levels": [{"charges": "+1/0", "above_valence_band_eV": 0.28, "below_conduction_band_eV": 0.01, "kind": "shallow donor"}]}, "ground_state": {"method": "r²SCAN+rVV10", "program": "our DFT code", "energy_above_hull_meV_per_atom": 26, "magnetic_order": "none"}, "notes_on_the_results": {"notes": ["VASP then ran HSE06 on three of the defect's structures and on the perfect cell, with the atoms held. Those are the states that were stable in r²SCAN or might become so, and the hybrid hasn't tested any other charge. The valence-band top is the perfect cell's highest level, moved by r²SCAN's step from its k-point to the true top, and the gap of 0.3 eV is HSE06's by our DFT code.", "As the Fermi level rises through the gap, the defect's charge goes from +1 to 0. (+1/0) is shallow: no deeper state of its electron was found, and a hydrogen-like model with a calculated band mass of 0.77 free-electron masses binds it by roughly 0.012 eV. No negative state was found to be stable in the gap (though the crossing (+1/−1) lies only 0.08 eV inside the conduction band).", "Counting from the valence-band top, the study from r²SCAN+rVV10's energies, in the same gap, has (+1/0) shallow, about 0.012 eV from the conduction-band bottom by a hydrogen-like model.", "At a charge of +1, it has 6 Se at 3.00 to 3.12 Å, where In had 6 Se at 3.17 Å.", "At a charge of −1 the extra electrons spread widely from each of the search's usual starting structures that settled in PBEsol, whose conduction band lies too low. A DX centre isn't ruled out.", "With so narrow a gap in r²SCAN the bands are far from parabolic, so the band mass is rough, and so is a shallow level's depth. Only the nearest neighbours are listed, so longer bonds may be left out.", "In r²SCAN+rVV10 the crystal's bands meet or nearly do, so its step to the valence-band top is rough.", "The remaining notes are on the crystal's structure and ground state.", "The ground state's bands, in r²SCAN+rVV10, touch or overlap only slightly, and that functional can close a real gap."]}, "run_times": {"this_property": ["Our DFT code, r²SCAN single point, 2 runs (15 atoms): 10 s (25 k-points) and 17 s (100 k-points) on 4 vCPUs (AMD EPYC).", "Our DFT code, r²SCAN single point (15 atoms, 245 k-points): 9 s on 16 vCPUs (AMD EPYC).", "Our DFT code, r²SCAN single point with band energies, 2 runs (15 atoms, 4×4×4 k-mesh): 11 s (bands at 51 k-points) and 30 s (bands at 249 k-points) on 16 vCPUs (AMD EPYC).", "Our DFT code, r²SCAN single point with band energies, 2 runs (15 atoms, 4×4×4 k-mesh): 16 s (bands at 7 k-points) and 23 s (bands at 17 k-points) on 4 vCPUs (AMD EPYC).", "Our DFT code, HSE06 single point with band energies, 2 runs (15 atoms, 50 k-points): 2.0 min (bands at 1 k-point) and 4.1 min (bands at 3 k-points) on 16 vCPUs.", "Our DFT code, r²SCAN single point with band energies (15 atoms, 4×4×4 k-mesh, bands at 4 k-points): 20 s on 4 vCPUs (Intel Xeon).", "Our DFT code, r²SCAN DFPT permittivity and Born charges with their ground state (15 atoms, 25 k-points): 6.4 min on 16 vCPUs (Intel Xeon).", "Our DFT code, HSE06 DFPT permittivity and Born charges with their ground state (15 atoms, 25 k-points): 63 min on 32 vCPUs (Intel Xeon).", "Our DFT code, r²SCAN DFPT Γ-point phonons with their ground state (15 atoms, 25 k-points): 32 min on 16 vCPUs (Intel Xeon).", "pydefect, finite-size charge corrections, 13 runs: 2 to 3 s each on 4 vCPUs, summing to 32 s.", "Its runs, timed or not, include those on the perfect crystal, and the semilocal search for the defect's structures."]}}